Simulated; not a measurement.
{"formula": "NiZr4(PO4)6", "space_group": "Pc", "property": "relaxed structure and formation energy", "method": {"name": "r²SCAN+U (U = 2.4 eV on Ni)", "program": "dft", "known_error": "On oxides and halides with a U in our tests, it missed measured formation enthalpies by 0.03 eV per atom and volumes by 1% on average. Its competing phases and elements may have used any of our builds. Put on one zero, their energies agreed within 0.13 meV per atom in nine of ten, but about one magnetic run in fifty ended in another state."}, "notes": ["The hull is built from a list of measured and predicted phases of these elements, in the same method. Most of those were relaxed by a learned potential and then loosely by DFT, which in a few left the potential's cell as it was.", "The energies of the metals with a U, and of O₂, F₂ and Cl₂, each have a shift that is fitted to measured formation enthalpies.", "A label such as Zr1 counts that element's sites, in the structure's order.", "Our list of phases has no other structure of this formula, so none was compared.", "The relaxed crystal is itself among the listed phases, one from the Materials Project.", "In our tests on oxides of divalent Mn or Ni, the gap in r²SCAN with a U was mostly too narrow, by up to 1.8 eV.", "r²SCAN+U can choose the wrong magnetic order, or give one to a crystal that really has none."], "caution": "Some of these results are doubtful; see the notes after them.", "values": {"formation_energy_eV_per_atom": -2.95, "energy_above_hull_meV_per_atom": 7, "band_gap_eV": 3.42, "gap_is_direct": true, "least_direct_gap_eV": 3.42, "density_g_per_cm3": 3.32, "volume_Å3_per_atom": 14.18, "magnetic_order": "ferromagnetic", "kind_of_order_is_decided_in_this_method": false, "net_moment_μB_per_formula_unit": 2.0, "dimensions_of_bonding": 3, "is_polar": true, "nearest_neighbours_Å": {"P–O": 1.51, "Ni–O": 1.97, "Zr–O": 1.99}, "neighbours": {"Ni": "5 O (4 at 1.97 to 2.05 and 1 at 2.38 Å)", "Zr1, Zr2, Zr3 and Zr4": "6 O at 1.99 to 2.25 Å [ZrO₆ octahedron, uneven bonds, angles 73 to 108°]", "P1, P2, P3, P4, P5 and P6": "4 O at 1.51 to 1.58 Å", "O1, O2, O4, O5, O7, O8, O9, O10, O11, O12, O13, O14, O15, O16, O17, O18, O19, O20 and O23": "1 P at 1.51 to 1.54 Å and 1 Zr at 1.99 to 2.11 Å (P–O–Zr 143 to 174°)", "O3": "1 P at 1.54 Å, 1 Zr at 2.19 Å and 1 Ni at 2.38 Å", "O6, O21, O22 and O24": "1 P at 1.56 to 1.58 Å, 1 Ni at 1.97 to 2.05 Å and 1 Zr at 2.17 to 2.25 Å"}, "shortest_distances_of_other_pairs_Å": {"Ni–Zr": 3.21}, "lowest_mixture_of_other_formulas": [{"formula": "Zr2O(PO4)2", "space_group": "Cmce", "share_of_atoms": 0.495, "formation_energy_eV_per_atom": -3.191, "structure_is_from": "the Materials Project"}, {"formula": "ZrP2O7", "space_group": "P2_1/c", "share_of_atoms": 0.381, "formation_energy_eV_per_atom": -2.963, "structure_is_by_analogy": true}, {"formula": "Ni3(PO4)2", "space_group": "P2_1/c", "share_of_atoms": 0.124, "formation_energy_eV_per_atom": -1.996, "structure_is_from": "the Materials Project"}], "energy_above_that_mixture_meV_per_atom": 7}, "structure": {"cell": {"a": 8.905, "b": 8.951, "c": 15.255, "beta": 125.29}, "sites": [["Ni", "2a", 0.0122, 0.0452, 0.0106], ["Zr", "2a", 0.0957, 0.305, 0.5601], ["Zr", "2a", 0.3253, 0.2686, 0.2985], ["Zr", "2a", 0.5824, 0.2227, 0.0582], ["Zr", "2a", 0.8135, 0.223, 0.7816], ["P", "2a", 0.2045, 0.3705, 0.8196], ["P", "2a", 0.4153, -0.0005, 0.1683], ["P", "2a", 0.4954, 0.5003, 0.1848], ["P", "2a", 0.7134, 0.1271, 0.5282], ["P", "2a", 0.9248, 0.3353, 0.0361], ["P", "2a", 0.9858, 0.1421, 0.3251], ["O", "2a", 0.011, 0.2578, 0.4066], ["O", "2a", 0.052, 0.3316, 0.8339], ["O", "2a", 0.0918, 0.2501, 0.1298], ["O", "2a", 0.1438, 0.3214, 0.707], ["O", "2a", 0.156, 0.142, 0.3234], ["O", "2a", 0.2267, 0.0853, 0.6025], ["O", "2a", 0.2349, 0.4599, 0.3297], ["O", "2a", 0.3422, 0.3866, 0.6118], ["O", "2a", 0.3788, 0.286, 0.904], ["O", "2a", 0.417, 0.0959, 0.2509], ["O", "2a", 0.4198, 0.0921, 0.0859], ["O", "2a", 0.449, 0.416, 0.2529], ["O", "2a", 0.5137, 0.3959, 0.1131], ["O", "2a", 0.5621, 0.2354, 0.449], ["O", "2a", 0.5716, 0.1122, 0.7248], ["O", "2a", 0.6465, 0.0335, 0.0062], ["O", "2a", 0.6775, 0.4153, 0.7562], ["O", "2a", 0.7689, 0.3486, 0.0483], ["O", "2a", 0.782, 0.1757, 0.642], ["O", "2a", 0.8102, 0.1696, 0.2147], ["O", "2a", 0.8785, 0.135, 0.5187], ["O", "2a", 0.869, 0.2299, 0.9397], ["O", "2a", 0.9745, 0.5103, 0.5181], ["O", "2a", 0.9671, 0.0145, 0.8652]], "relaxed_in": "r²SCAN+U (U = 2.4 eV on Ni)", "before_relaxation": {"source": "a calculated one from the Materials Project", "space_group": "Pc", "cell": {"a": 8.972, "b": 9.119, "c": 15.408, "beta": 125.02}, "sites": [["Ni", "2a", 0, 0.0313, 0], ["Zr", "2a", 0.0966, 0.3061, 0.5607], ["Zr", "2a", 0.3276, 0.2778, 0.2987], ["Zr", "2a", 0.5846, 0.2224, 0.0571], ["Zr", "2a", 0.8109, 0.2213, 0.7806], ["P", "2a", 0.2071, 0.3657, 0.8213], ["P", "2a", 0.4156, 0, 0.1699], ["P", "2a", 0.4974, 0.4983, 0.183], ["P", "2a", 0.7122, 0.1256, 0.5281], ["P", "2a", 0.9269, 0.3463, 0.034], ["P", "2a", 0.9873, 0.1467, 0.3225], ["O", "2a", 0.0229, 0.2538, 0.4101], ["O", "2a", 0.0481, 0.33, 0.8304], ["O", "2a", 0.0987, 0.2937, 0.1381], ["O", "2a", 0.1456, 0.3262, 0.7072], ["O", "2a", 0.1542, 0.1442, 0.318], ["O", "2a", 0.2252, 0.0818, 0.6017], ["O", "2a", 0.2533, 0.4693, 0.3401], ["O", "2a", 0.3396, 0.3926, 0.612], ["O", "2a", 0.372, 0.2713, 0.902], ["O", "2a", 0.4077, 0.1044, 0.2449], ["O", "2a", 0.4374, 0.0827, 0.0909], ["O", "2a", 0.4666, 0.4177, 0.2584], ["O", "2a", 0.5082, 0.3945, 0.1088], ["O", "2a", 0.559, 0.2291, 0.4494], ["O", "2a", 0.5677, 0.1136, 0.7329], ["O", "2a", 0.6563, 0.0358, 0.0072], ["O", "2a", 0.6767, 0.4133, 0.7471], ["O", "2a", 0.7595, 0.3464, 0.0365], ["O", "2a", 0.7782, 0.1705, 0.6417], ["O", "2a", 0.813, 0.1844, 0.2154], ["O", "2a", 0.8783, 0.1407, 0.5191], ["O", "2a", 0.8972, 0.2308, 0.9478], ["O", "2a", 0.953, 0.4995, 0.5035], ["O", "2a", 0.9597, 0.0102, 0.8575]]}}, "notes_on_the_results": {"notes": ["DFT reaches this structure both by itself and after a learned potential has taken the relaxation's first steps. No distortion of lower symmetry was looked for, except any that an order of spins or orbitals brings, so the crystal may be unstable against one.", "The crystal's relaxation moved far from the starting structure.", "Through its 5 O, Ni shares edges with 2 Zr and 1 P, and corners with 1 Zr and 3 P. Through their 6 O, Zr1 and Zr4 each share an edge with 1 Ni, and corners with 6 P. Through its 6 O, Zr2 shares corners with 1 Ni and 6 P. Through its 6 O, Zr3 shares corners with 6 P. Through their 4 O, P1 and P3 each share corners with 4 Zr. Through their 4 O, P2, P4 and P6 each share corners with 1 Ni and 4 Zr. Through its 4 O, P5 shares an edge with 1 Ni, and corners with 4 Zr.", "The formation energy is relative to Ni's fitted energy, ω-Zr (not its usual form), black P (measured enthalpies usually start from red P or else from white P, which lies higher) and O₂'s fitted energy.", "The magnetic order is undecided, since the lowest states are too close to rank with confidence. The spins lie 7.7 Å or more apart and hardly couple, so they would be paramagnetic at all but the lowest temperatures.", "Occupations of the d shells' natural orbitals, out of 1 for each spin, with U = 2.4 eV on Ni: Ni, majority 1.00 × 4, 0.99 and minority 1.00 × 2, 0.99, 0.15, 0.09.", "The band gap is direct, at Γ. Both edges of the gap belong to the minority spin. The conduction bands are as low at the zone-boundary point k = (0, 0.5, 0), to within 0.01 eV. Here k is in the reciprocal axes of the conventional cell."]}, "run_times": {"relaxation_and_ground_state": ["The learned potential PET-OMat, first guess at the structure, which DFT may not use (70 atoms): 30 s on 4 vCPUs (AMD EPYC).", "r²SCAN+U single point, 20 runs: from 11 s (70 atoms, 8 k-points, light settings) to 1.9 min (70 atoms, 36 k-points, spin-polarised) on 16 vCPUs (AMD EPYC), summing to 19 min.", "r²SCAN+U relaxation, 2 runs (70 atoms, spin-polarised, 7 steps): 57 s (8 k-points) and 88 s (12 k-points) on 16 vCPUs (AMD EPYC).", "r²SCAN+U search for the lowest filling of the orbitals (70 atoms, 4 k-points, spin-polarised, light settings): 3.8 min on 16 vCPUs (AMD EPYC).", "r²SCAN+U single point with band energies, 2 runs (70 atoms, 36 k-points, spin-polarised): 3.5 min (bands at 45 k-points) and 3.9 min (bands at 50 k-points) on 16 vCPUs (AMD EPYC).", "Together these used 8.6 vCPU-hours."]}}